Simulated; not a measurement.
{"formula": "Cu2Fe3P6TeO24", "space_group": "P1", "property": "magnetic ground state among collinear orders", "method": {"name": "r²SCAN+U (U = 3 eV on Cu and 2.5 eV on Fe)", "program": "dft", "known_error": "On oxides and halides with a U in our tests, it told rightly whether a magnet has a net moment or is an antiferromagnet in 158 of 184, missed measured ordered moments by 0.3 μB on average, and gave an order to 10 of 11 that really have none. Its competing phases and elements may have used any of our builds. Put on one zero, their energies agreed within 0.13 meV per atom in nine of ten, but about one magnetic run in fifty ended in another state."}, "notes": ["The moments are spins alone, and a site's is that within a sphere whose radius is about 0.4 of its atom's shortest bond.", "A label such as Cu1 counts that element's sites, in the structure's order.", "The values with spin–orbit coupling rest on a further run, with no atom moved and the spins started along c. All the others leave it out.", "In our tests on ten oxides and oxychlorides of divalent Cu, the gap in r²SCAN with a U missed measured ones by 0.4 eV on average, and was from 1.0 too narrow to 0.4 too wide.", "Where Cu is beyond divalent, the gap and the moments can be false: r²SCAN with a U gave both to LaCuO₃, whose films are paramagnetic metals (Wang et al., arXiv:2504.07369, 2025).", "With a U, an order of the d orbitals can distort a crystal far more than it really does."], "caution": "Some of these results are doubtful; see the notes after them.", "values": {"magnetic_order": "ferrimagnetic", "kind_of_order_is_decided_in_this_method": true, "net_moment_μB_per_formula_unit": 4.0, "magnetisation_T": 0.1, "site_moments_μB": {"Cu1": -0.69, "Fe2": -3.99, "Fe3": 4.04, "Fe1": 4.04, "O24": 0.06, "O4": 0.07, "O18": 0.06, "O15": -0.09, "O12": -0.08, "O8": -0.07, "O22": 0.07, "O13": 0.08, "O7": 0.07, "O10": 0.07, "O11": 0.06, "O5": 0.05, "O2": 0.07, "O9": -0.06, "O1": -0.1, "O6": -0.09}, "with_spin_orbit": {"sizes_of_spin_moments_μB": {"Cu": {"from": 0.02, "to": 0.69}, "Fe": 4.02}, "net_spin_moment_μB_per_formula_unit": 4.0}, "without_it_on_the_same_k_points": {"sizes_of_spin_moments_μB": {"Cu": {"from": 0.02, "to": 0.69}, "Fe": 4.02}, "net_spin_moment_μB_per_formula_unit": 4.0}, "list_of_orders": [{"order": "the ground state's order (spins opposed in none of the Cu1–Fe2 pairs at 3.08 Å, all of the Cu1–Fe3 pairs at 3.43 Å, all of the Cu1–Fe1 pairs at 3.65 Å, all of the Fe2–Fe3 pairs at 4.42 Å and none of the Fe1–Fe3 pairs at 5.07 Å)", "energy_meV_per_magnetic_atom": -12.9}, {"order": "spins opposed in none of the Cu1–Fe2 pairs at 3.08 Å, all of the Cu1–Fe3 pairs at 3.43 Å, all of the Cu1–Fe1 pairs at 3.65 Å, none of the Fe2–Fe3 pairs at 4.42 Å and all of the Fe1–Fe3 pairs at 5.07 Å", "energy_meV_per_magnetic_atom": -11.4}, {"order": "spins opposed in none of the Cu1–Fe2 pairs at 3.08 Å, none of the Cu1–Fe3 pairs at 3.43 Å, all of the Cu1–Fe1 pairs at 3.65 Å, none of the Fe2–Fe3 pairs at 4.42 Å and all of the Fe1–Fe3 pairs at 5.07 Å", "energy_meV_per_magnetic_atom": -10.9}, {"order": "spins opposed in all of the Cu1–Fe2 pairs at 3.08 Å, all of the Cu1–Fe3 pairs at 3.43 Å, all of the Cu1–Fe1 pairs at 3.65 Å, none of the Fe2–Fe3 pairs at 4.42 Å and none of the Fe1–Fe3 pairs at 5.07 Å", "energy_meV_per_magnetic_atom": -10.5}, {"order": "parallel spins", "energy_meV_per_magnetic_atom": 0}]}, "structure": {"cell": {"a": 8.414, "b": 8.51, "c": 8.73, "alpha": 90.64, "beta": 118.27, "gamma": 119.59}, "sites": [["Cu", "1a", 0, 0, 0], ["Cu", "1a", 0.0622, 0.7093, 0.3772], ["Fe", "1a", 0.4231, 0.8177, 0.7822], ["Fe", "1a", 0.4553, 0.3416, 0.3116], ["Fe", "1a", 0.8419, 0.5354, 0.9177], ["P", "1a", 0.3427, 0.923, 0.1081], ["P", "1a", 0.3523, 0.1462, 0.6015], ["P", "1a", 0.6289, 0.6466, 0.0995], ["P", "1a", 0.6551, 0.739, 0.617], ["P", "1a", 0.9211, 0.2244, 0.1116], ["P", "1a", 0.9247, 0.4354, 0.5898], ["Te", "1a", 0.844, 0.0493, 0.4177], ["O", "1a", 0.1309, 0.2318, 0.1783], ["O", "1a", 0.1312, 0.5865, 0.5992], ["O", "1a", 0.1498, 0.1603, 0.547], ["O", "1a", 0.1502, 0.7512, 0.0952], ["O", "1a", 0.289, 0.9494, 0.6236], ["O", "1a", 0.3079, 0.0872, 0.104], ["O", "1a", 0.3894, 0.8997, 0.9666], ["O", "1a", 0.39, 0.1619, 0.448], ["O", "1a", 0.4887, 0.5116, 0.1599], ["O", "1a", 0.4985, 0.652, 0.9104], ["O", "1a", 0.5149, 0.8015, 0.6126], ["O", "1a", 0.5297, 0.5408, 0.4949], ["O", "1a", 0.5393, 0.3115, 0.7783], ["O", "1a", 0.545, 0.9698, 0.3055], ["O", "1a", 0.7344, 0.3898, 0.4014], ["O", "1a", 0.7559, 0.0385, 0.9479], ["O", "1a", 0.7868, 0.8619, 0.2407], ["O", "1a", 0.8047, 0.6193, 0.118], ["O", "1a", 0.8205, 0.7588, 0.8154], ["O", "1a", 0.8209, 0.888, 0.5673], ["O", "1a", 0.8738, 0.2117, 0.2666], ["O", "1a", 0.9153, 0.4891, 0.7481], ["O", "1a", 0.9225, 0.2461, 0.6021], ["O", "1a", 0.9382, 0.3983, 0.0718]], "relaxed_in": "r²SCAN+U (U = 3 eV on Cu and 2.5 eV on Fe)", "starting_structure": "a calculated one from the Materials Project"}, "ground_state": {"method": "r²SCAN+U", "program": "dft", "energy_above_hull_meV_per_atom": 60}, "notes_on_the_results": {"notes": ["By their coarse meshes of k-points, the list's energies can be several meV off.", "The crystal's relaxation moved far from the starting structure.", "The crystal's relaxation began in space group R3 with 36 atoms in the primitive cell, and didn't keep that symmetry.", "Spins are parallel out to 3.08 Å, and opposed in all of the Cu1–Fe3 pairs at 3.43 Å and in all of the Cu1–Fe1 pairs at 3.65 Å.", "This is the lowest state found from 65 collinear starts. The list's distances and energies, per magnetic atom, are from rougher runs with fewer k-points, on the structure relaxed from parallel spins. With the full k-points, and relaxed only where that promised a gain, this state lies 12.9 meV per magnetic atom below parallel spins. Relaxing this order promised next to no gain, so its structure is the one to which the parallel start relaxed. The list leaves out further states, from −10.8 up. The atoms that count as magnetic here are half of the Cu and all of the Fe.", "The electrons with a U may settle in several states, and this is the lowest that a search found in this cell. The orbitals with a U have less symmetry than the starting structure, and the atoms were free to follow. A run that starts from free atoms' orbitals, with high parallel spins, ends instead in a metal. That lies 9 meV per atom above the lowest state that a search of the orbitals finds, with both on a starting guess that a learned potential had relaxed and DFT hadn't.", "The ground state's band edges weren't searched for again with spin–orbit coupling, so its gap with that may be too wide."]}}